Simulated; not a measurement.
{"formula": "SrAgBi", "space_group": "P6_3/mmc", "property": "phonon-limited electrical resistivity", "method": {"name": "An attempt at harmonic phonons and their coupling to the electrons by linear response in r²SCAN, without spin–orbit coupling", "program": "dft", "known_error": "In our tests, several metals that have been made had an imaginary phonon in PBEsol, and of the 48 that didn't, three had one in r²SCAN."}, "notes": ["The second relaxation and the linear response have no dispersion forces."], "caution": "The crystal's structure or ground state is in some doubt; see the notes after the results.", "structure": {"cell": {"a": 4.879, "c": 8.596}, "sites": [["Sr", "2a", 0, 0, 0], ["Ag", "2c", "1/3", "2/3", 0.25], ["Bi", "2d", "1/3", "2/3", 0.75]], "relaxed_in": "r²SCAN+rVV10", "starting_structure": "a measured one from the Crystallography Open Database"}, "values": {"resistivity_300K_microohm_cm": null}, "ground_state": {"method": "r²SCAN+rVV10", "program": "dft", "energy_above_hull_meV_per_atom": 0, "magnetic_order": "none"}, "notes_on_the_results": {"notes": ["No value is given. In r²SCAN it has an imaginary harmonic phonon, of 1.1i meV at Γ, which is small enough to be an error of the meshes or the functional. In that phonon, Ag has 77% of the atoms' mean square displacement and Bi 23%. That displacement is 100% along c. Of the mean square motion between Ag and its nearest neighbours (Bi), nearly all is across the bonds. There were 2 runs, in which the phonons' mesh, the k-points and the Fermi surface's mesh stood for supercells of the following widths. At 15, 29 and 88 Å, a calculated phonon was imaginary, at 1.5i meV. At 15, 44 and 88 Å, a calculated phonon was imaginary, at 1.1i meV. For the linear response, the crystal was first relaxed again in r²SCAN, where its volume is 2.5% larger. Spin–orbit coupling is left out, which may matter with Bi.", "The remaining notes are on the crystal's structure and ground state.", "The ground state's bands, in r²SCAN+rVV10, touch or overlap only slightly, and that functional can close a real gap."]}, "run_times": {"this_property": ["r²SCAN single point, 2 runs (6 atoms): 5 s (75 k-points) and 10 s (600 k-points) on 4 vCPUs (AMD EPYC).", "r²SCAN relaxation (6 atoms, 320 k-points, 5 steps): 15 s on 4 vCPUs (AMD EPYC).", "r²SCAN DFPT electron–phonon coupling with its ground state, Boltzmann resistivity and Eliashberg equations, completed despite an imaginary phonon (6 atoms, 144 k-points, 18-point q-mesh, 3,888-point fine k- and q-mesh): 19 min on 16 vCPUs (AMD EPYC).", "r²SCAN DFPT electron–phonon coupling with its ground state, Boltzmann resistivity and Eliashberg equations, completed despite an imaginary phonon (6 atoms, 486 k-points, 18-point q-mesh, 3,888-point fine k- and q-mesh): 44 min on 60 vCPUs (Intel Xeon).", "Together these used 49 vCPU-hours."]}}